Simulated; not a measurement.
{"formula": "BaFeSi4O10", "space_group": "P2_12_12", "property": "phonon spectrum", "method": {"name": "harmonic phonons by finite displacements in r²SCAN+U", "program": "The DFT code for the forces and phonopy 4.13 for the interpolation, with our own scripts for the force constants and sums", "known_error": "In our tests of r²SCAN on magnetic insulators, mostly with a U, the highest optical frequency at Γ, without any longitudinal shift, was typically 1% from the measured one and at worst 35% (17 crystals), and the entropy, which lacks the spins' part, up to 22% too low (4)."}, "notes": ["The force constants are from frozen waves at 8 distinct wavevectors, on a superlattice that is at least 14 Å across.", "The LO–TO splitting is from Born charges and ε∞ found by perturbation theory with PBEsol+U, on the crystal as relaxed in PBEsol+U, with a U of 3.5 eV on Fe, so the longitudinal modes and the highest frequency are less sure than the rest.", "The optical frequencies at Γ are without the shift of the longitudinal modes.", "The sums over the modes are given whether or not the crystal survives to each temperature, and leave out anharmonicity, thermal expansion and the spins' part.", "An instability between the calculated wavevectors could be missed, as could a weak one to a uniform strain.", "The Debye temperature is that of a Debye spectrum with the same mean frequency, and can lie far from the usual one, which rests on the sound waves.", "The dispersion's lines are in the reciprocal axes of the conventional cell, and run from Γ up to the wave that doubles the primitive cell. A point with * is interpolated, which is least sure for the lowest branches, and can make a real mode imaginary. At ζ = 0 the longitudinal modes have their shift for that direction. Only the lowest and the highest modes are listed, and … stands for the rest.", "Wavevectors q are in the reciprocal axes of the conventional cell.", "The remaining notes are on the crystal's structure and ground state.", "In our tests on oxides, the gap in r²SCAN with a U missed measured ones by 0.5 eV on average, and was about as often too wide as too narrow.", "r²SCAN+U can choose the wrong magnetic order, or give one to a crystal that really has none."], "caution": "The crystal's structure or ground state is in some doubt; see the notes after the results.", "structure": {"cell": {"a": 7.416, "b": 7.564, "c": 8.084}, "sites": [["Ba", "2a", 0, 0, 0.0236], ["Fe", "2b", 0, 0.5, 0.81], ["Si", "4c", 0.1846, 0.2798, 0.3279], ["Si", "4c", 0.2426, 0.6844, 0.2948], ["O", "4c", 0.0274, 0.7194, 0.2731], ["O", "4c", 0.1499, 0.2762, 0.8528], ["O", "4c", 0.1923, 0.2552, 0.5263], ["O", "4c", 0.2259, 0.6266, 0.7769], ["O", "4c", 0.2251, 0.9705, 0.7194]], "relaxed_in": "r²SCAN+U (U = 2.5 eV on Fe)", "starting_structure": "a calculated one from the Materials Project"}, "values": {"has_imaginary_modes": false, "highest_frequency_cm-1": 1259, "optical_frequencies_at_gamma_cm-1": [43, 43, 56, 72, 74, 77, 83, 87, 90, 99, 113, 115, 118, 125, 127, 133, 134, 146, 152, 156, 190, 208, 217, 218, 242, 252, 256, 269, 281, 286, 288, 293, 302, 309, 311, 322, 325, 333, 336, 349, 363, 365, 367, 371, 382, 398, 413, 415, 416, 416, 425, 432, 433, 434, 456, 457, 460, 467, 495, 514, 529, 550, 575, 578, 601, 646, 665, 666, 750, 758, 761, 780, 786, 966, 986, 986, 987, 1015, 1019, 1028, 1032, 1039, 1058, 1068, 1080, 1089, 1095, 1119, 1128, 1132, 1145, 1156, 1177], "highest_longitudinal_frequency_at_gamma_cm-1": 1255, "frequencies_at_zone_boundary_cm-1": {"q = (1/2, 0, 0)": [36, 36, 51, 51, 72, 72, 80, 80, 89, 89, 102, 102, 116, 116, 124, 124, 129, 129, 140, 140, 145, 145, 173, 173, 213, 213, 218, 218, 242, 242, 250, 250, 273, 273, 290, 290, 305, 305, 333, 333, 361, 361, 362, 362, 374, 374, 387, 387, 402, 402, 417, 417, 423, 423, 439, 439, 451, 451, 464, 464, 487, 487, 515, 515, 560, 560, 602, 602, 664, 664, 715, 715, 759, 759, 771, 771, 978, 978, 991, 991, 1016, 1016, 1039, 1039, 1053, 1053, 1073, 1073, 1108, 1108, 1136, 1136, 1143, 1143, 1180, 1180], "q = (0, 0, 1/2)": [36, 41, 50, 58, 67, 68, 75, 76, 79, 84, 84, 93, 100, 103, 106, 113, 136, 138, 143, 150, 150, 156, 159, 188, 216, 216, 219, 235, 250, 252, 266, 266, 283, 288, 292, 292, 300, 310, 322, 328, 332, 337, 352, 360, 362, 368, 368, 385, 397, 402, 414, 415, 421, 432, 435, 436, 436, 458, 460, 465, 466, 503, 519, 545, 558, 577, 601, 602, 647, 665, 666, 751, 758, 772, 775, 789, 969, 984, 984, 986, 1016, 1019, 1028, 1032, 1037, 1059, 1068, 1078, 1087, 1102, 1118, 1126, 1137, 1151, 1162, 1259], "q = (1/2, 1/2, 0)": [40, 40, 56, 56, 72, 72, 94, 94, 101, 101, 102, 102, 107, 107, 128, 128, 134, 134, 145, 145, 165, 165, 179, 179, 196, 196, 230, 230, 238, 238, 249, 249, 263, 263, 282, 282, 316, 316, 319, 319, 357, 357, 365, 365, 379, 379, 380, 380, 391, 391, 407, 407, 432, 432, 448, 448, 453, 453, 478, 478, 486, 486, 522, 522, 551, 551, 610, 610, 662, 662, 726, 726, 745, 745, 761, 761, 987, 987, 1001, 1001, 1019, 1019, 1034, 1034, 1046, 1046, 1064, 1064, 1127, 1127, 1130, 1130, 1159, 1159, 1161, 1161], "q = (0, 1/2, 0)": [43, 43, 48, 48, 73, 73, 79, 79, 94, 94, 100, 100, 117, 117, 123, 123, 141, 141, 141, 141, 150, 150, 167, 167, 197, 197, 224, 224, 230, 230, 269, 269, 293, 293, 295, 295, 312, 312, 328, 328, 335, 335, 352, 352, 371, 371, 376, 376, 405, 405, 414, 414, 427, 427, 446, 446, 459, 459, 468, 468, 490, 490, 509, 509, 559, 559, 612, 612, 633, 633, 728, 728, 761, 761, 772, 772, 980, 980, 994, 994, 1017, 1017, 1042, 1042, 1055, 1055, 1074, 1074, 1121, 1121, 1126, 1126, 1147, 1147, 1165, 1165], "q = (1/2, 1/2, 1/2)": [44, 44, 75, 75, 76, 76, 95, 95, 97, 97, 113, 113, 116, 116, 126, 126, 131, 131, 149, 149, 163, 163, 180, 180, 198, 198, 220, 220, 232, 232, 254, 254, 266, 266, 279, 279, 312, 312, 320, 320, 354, 354, 364, 364, 368, 368, 381, 381, 393, 393, 408, 408, 434, 434, 448, 448, 454, 454, 467, 467, 489, 489, 536, 536, 550, 550, 607, 607, 676, 676, 729, 729, 746, 746, 752, 752, 985, 985, 998, 998, 1019, 1019, 1032, 1032, 1046, 1046, 1061, 1061, 1117, 1117, 1122, 1122, 1172, 1172, 1174, 1174], "q = (0, 1/2, 1/2)": [46, 46, 66, 66, 72, 72, 85, 85, 96, 96, 110, 110, 117, 117, 131, 131, 137, 137, 146, 146, 153, 153, 168, 168, 196, 196, 221, 221, 222, 222, 268, 268, 285, 285, 294, 294, 312, 312, 333, 333, 335, 335, 342, 342, 370, 370, 373, 373, 403, 403, 413, 413, 430, 430, 445, 445, 459, 459, 463, 463, 488, 488, 523, 523, 559, 559, 612, 612, 645, 645, 727, 727, 765, 765, 767, 767, 980, 980, 991, 991, 1017, 1017, 1041, 1041, 1054, 1054, 1070, 1070, 1098, 1098, 1123, 1123, 1151, 1151, 1194, 1194], "q = (1/2, 0, 1/2)": [49, 49, 70, 70, 79, 79, 84, 84, 88, 88, 101, 101, 118, 118, 122, 122, 131, 131, 140, 140, 149, 149, 178, 178, 213, 213, 218, 218, 242, 242, 251, 251, 268, 268, 285, 285, 293, 293, 339, 339, 358, 358, 360, 360, 376, 376, 384, 384, 392, 392, 417, 417, 423, 423, 442, 442, 451, 451, 470, 470, 478, 478, 529, 529, 562, 562, 601, 601, 675, 675, 715, 715, 753, 753, 770, 770, 980, 980, 987, 987, 1017, 1017, 1039, 1039, 1051, 1051, 1065, 1065, 1107, 1107, 1123, 1123, 1145, 1145, 1202, 1202]}, "dispersion_cm-1": {"(ζ, 0, 0)": {"ζ = 0": [0, 0, 0, 43, 51, 56, 72, 74, 78, 83, 90, 90, 99, 113, 118, 122, 125, "…", 1128, 1132, 1145, 1177, 1186], "ζ = 1/4*": [19, 40, 46, 48, 50, 59, 74, 76, 85, 90, 96, 102, 106, 108, 113, "…", 1129, 1136, 1136, 1144, 1176, 1184], "ζ = 1/2": [36, 36, 51, 51, 72, 72, 80, 80, 89, 89, 102, 102, 116, 116, 124, 124, 129, 129, 140, 140, 145, 145, 173, 173, 213, 213, 218, 218, 242, 242, "…", 1073, 1073, 1108, 1108, 1136, 1136, 1143, 1143, 1180, 1180]}, "(0, ζ, 0)": {"ζ = 0": [0, 0, 0, 43, 47, 56, 72, 74, 77, 84, 87, 92, 99, 113, 115, 124, 125, "…", 1130, 1132, 1156, 1157, 1177], "ζ = 1/4*": [30, 37, 46, 49, 61, 67, 71, 72, 82, 83, 91, 95, 104, 115, 117, "…", 1129, 1138, 1154, 1158, 1173], "ζ = 1/2": [43, 43, 48, 48, 73, 73, 79, 79, 94, 94, 100, 100, 117, 117, 123, 123, 141, 141, 141, 141, 150, 150, 167, 167, 197, 197, 224, 224, 230, 230, "…", 1074, 1074, 1121, 1121, 1126, 1126, 1147, 1147, 1165, 1165]}, "(0, 0, ζ)": {"ζ = 0": [0, 0, 0, 43, 43, 58, 72, 74, 77, 83, 87, 90, 99, 113, 115, 118, 127, "…", 1128, 1132, 1145, 1157, 1255], "ζ = 1/4*": [22, 30, 38, 48, 53, 61, 71, 78, 83, 87, 90, 95, 100, 103, 106, "…", 1127, 1135, 1148, 1159, 1257], "ζ = 1/2": [36, 41, 50, 58, 67, 68, 75, 76, 79, 84, 84, 93, 100, 103, 106, "…", 1126, 1137, 1151, 1162, 1259]}}, "density_of_states": {"bin_width_cm-1": 100, "percent_of_modes": [11, 15, 11, 14, 13, 5, 4, 6, 0, 4, 9, 7, 0]}, "mean_frequency_cm-1": 485, "mean_frequency_by_element_cm-1": {"Ba": 90, "Fe": 211, "Si": 603, "O": 504}, "debye_temperature_of_the_mean_frequency_K": 930, "widest_gap_cm-1": 177, "branch_groups": [{"branches": 76, "range_cm-1": [0, 789], "kinetic_energy_percent": {"O": 60, "Si": 25}}, {"branches": 4, "range_cm-1": [966, 1001], "kinetic_energy_percent": {"O": 62, "Si": 38}}, {"branches": 2, "range_cm-1": [1015, 1019], "kinetic_energy_percent": {"O": 78, "Si": 22}}, {"branches": 14, "range_cm-1": [1028, 1259], "kinetic_energy_percent": {"O": 76, "Si": 24}}], "zero_point_energy_meV_per_atom": 90.1, "vibrational_free_energy_meV_per_atom": {"50 K": 90, "100 K": 88, "200 K": 79, "298 K": 63, "600 K": -15, "1000 K": -171}, "vibrational_entropy_J_per_K_mol_atoms": {"50 K": 1.8, "100 K": 5.3, "200 K": 12.2, "298 K": 18.0, "600 K": 31.4, "1000 K": 42.9}, "isochoric_heat_capacity_J_per_K_mol_atoms": {"50 K": 3.3, "100 K": 7.1, "200 K": 12.8, "298 K": 16.4, "600 K": 21.5, "1000 K": 23.5}, "isochoric_specific_heat_at_298_K_J_per_g_K": 0.562, "mean_on_site_force_constant_N_per_m": {"Ba": 88, "Fe": 199, "Si": 770, "O": 359}, "rms_displacement_along_one_axis_at_298_K_Å": {"Ba": 0.114, "Fe": 0.09, "Si": 0.08, "O": 0.121}, "rms_displacement_along_one_axis_at_0_K_Å": {"Ba": 0.042, "Fe": 0.044, "Si": 0.042, "O": 0.064}, "rms_displacement_by_axis_at_298_K_Å": {"Ba": {"a": 0.129, "b": 0.117, "c": 0.093}, "Fe": {"a": 0.074, "b": 0.074, "c": 0.115}, "Si": {"a": 0.076, "b": 0.075, "c": 0.088}, "O": {"a": 0.116, "b": 0.116, "c": 0.131}}}, "ground_state": {"method": "r²SCAN+U", "program": "dft", "energy_above_hull_meV_per_atom": 0, "magnetic_order": "ferromagnetic", "kind_of_order_is_decided_in_this_method": false}, "notes_on_the_results": {"notes": ["The zone's boundary is listed only where a wave doubles the cell. The softest mode there has 49% of its kinetic energy on O, 27% on Ba and 18% on Si. O moves furthest.", "The forces are those of its calculated ferromagnetic order at 0 K.", "The remaining notes are on the crystal's structure and ground state.", "The magnetic order is undecided, since the lowest states are too close to rank with confidence.", "The gap depends on the order: in r²SCAN+U and on the same k-points, another state, with opposed spins and no net moment, has a gap that is 0.10 eV wider."]}, "run_times": {"this_property": ["r²SCAN+U single point, 220 runs (spin-polarised): from 21 s (32 atoms, 32 k-points) to 2.1 min (64 atoms, 16 k-points) on 16 vCPUs, summing to 3.4 h.", "PBEsol+U single point, 2 runs (32 atoms, 3×3×3 k-mesh, spin-polarised): 35 to 38 s each on 4 vCPUs (AMD EPYC).", "PBEsol+U single point (32 atoms, 96 k-points, spin-polarised): 33 s on 16 vCPUs (AMD EPYC).", "PBEsol+U search for the lowest filling of the orbitals (32 atoms, 8 k-points, spin-polarised, light settings): 51 s on 4 vCPUs (AMD EPYC).", "PBEsol+U relaxation (32 atoms, 3×3×3 k-mesh, spin-polarised, 6 steps): 26 s on 16 vCPUs (AMD EPYC).", "PBEsol+U single point with band energies, 2 runs (32 atoms, 96 k-points, spin-polarised): 37 s (bands at 4 k-points) and 49 s (bands at 36 k-points) on 16 vCPUs (AMD EPYC).", "PBEsol+U DFPT permittivity and Born charges with their ground state (32 atoms, 3×3×3 k-mesh, further k-points of its own for the field's response, spin-polarised): 72 s on 16 vCPUs (AMD EPYC).", "phonopy, phonon spectrum and thermal properties from given force constants (32 atoms): 16 s on 4 vCPUs (Intel Xeon).", "phonopy, phonon density of states from given force constants (32 atoms): 3 s on 4 vCPUs (Intel Xeon).", "phonopy, phonon dispersion from given force constants (32 atoms): 2 s on 4 vCPUs (Intel Xeon).", "Together these used 56 vCPU-hours."]}}